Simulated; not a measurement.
{"formula": "LuNiGa", "space_group": "Pnma", "property": "plasma frequency and Fermi velocity", "method": {"name": "r²SCAN", "program": "The DFT code and BoltzTraP2 26.3.1", "known_error": "In our tests on 28 metals, its plasma frequencies missed the measured ones by 13% in the median and were mostly too high, most of all in the magnets Fe and FeSn, at 1.7 and 2.6 times the measured."}, "notes": ["BoltzTraP2 interpolated the bands from 1155 irreducible k-points. The sums over the Fermi surface are at 300 K, without spin–orbit coupling. The plasma frequency is Drude's, unscreened. All electrons are taken to have one mean free path λ, which isn't calculated. Correlations that make electrons heavier are left out."], "structure": {"cell": {"a": 6.665, "b": 4.203, "c": 7.189}, "sites": [["Lu", "4c", 0.0145, 0.25, 0.1974], ["Ni", "4c", 0.2902, 0.25, 0.9063], ["Ga", "4c", 0.1797, 0.25, 0.5785]], "relaxed_in": "r²SCAN", "starting_structure": "a calculated one from the Materials Project"}, "values": {"plasma_frequency_eV": 3.8, "rms_fermi_velocity_1e5_m_per_s": 4.11, "resistivity_times_mean_free_path_1e-16_ohm_m2": 14.8, "lowest_plasma_frequency_eV": 2.98, "highest_plasma_frequency_eV": 4.41, "resistivity_times_mean_free_path_along_best_axis_1e-16_ohm_m2": 11.2, "resistivity_times_mean_free_path_along_worst_axis_1e-16_ohm_m2": 25.0}, "ground_state": {"method": "r²SCAN", "program": "dft", "energy_above_hull_meV_per_atom": 0, "magnetic_order": "none"}, "notes_on_the_results": {"notes": ["The plasma frequency is 4.41 eV along b, 3.88 along a and 2.98 along c, with a root mean square of 3.80. On their own k-mesh, these sums have 0.55 states per eV and atom at the Fermi level.", "The resistivity times λ is 11.2 × 10⁻¹⁶ Ω m² along b, 13.6 along a and 25.0 along c, with a harmonic mean of 14.8."]}, "run_times": {"this_property": ["r²SCAN single point with band energies, 8 runs (12 atoms, 224 k-points): from 11 s (bands at 81 k-points) to 34 s (bands at 577 k-points) on 16 vCPUs (AMD EPYC), summing to 3.5 min.", "BoltzTraP2, band interpolation and Boltzmann transport, 4 runs (12 atoms): from 3 s (9 bands, 81 irreducible k-points) to 11 s (10 bands, 1,155 irreducible k-points) on 4 vCPUs (AMD EPYC), summing to 24 s.", "Together these used 57 vCPU-minutes."]}}